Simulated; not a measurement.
{"formula": "Mg12InGa3", "space_group": "P4/mmm", "property": "electric field gradients and quadrupole couplings", "method": {"name": "r²SCAN", "program": "dft", "known_error": "In our tests on 74 crystals, 83 quadrupole couplings of various elements lay typically 10% from the measured ones, and within 25% four times in five, though small ones can be far off."}, "notes": ["Spin–orbit coupling is left out, which can move the gradients at and beside In. In our tests it moved some heavy elements' by next to nothing, and Bi's in Bi₂Se₃ by over half."], "caution": "Some of these results are doubtful; see the notes after them.", "values": {"sites": null}, "structure": {"cell": {"a": 4.355, "c": 17.389}, "sites": [["Mg", "1a", 0, 0, 0], ["Mg", "1b", 0, 0, 0.5], ["Mg", "2g", 0, 0, 0.2544], ["Mg", "4i", 0, 0.5, 0.1317], ["Mg", "4i", 0, 0.5, 0.3772], ["In", "1c", 0.5, 0.5, 0], ["Ga", "1d", 0.5, 0.5, 0.5], ["Ga", "2h", 0.5, 0.5, 0.2538]], "relaxed_in": "r²SCAN", "starting_structure": "a calculated one from the Alexandria database"}, "ground_state": {"method": "r²SCAN", "program": "dft", "energy_above_hull_meV_per_atom": 35, "magnetic_order": "none"}, "notes_on_the_results": {"notes": ["The gradients are for atoms at rest. Vzz is the tensor's principal value of largest size, in 10²¹ V/m², and η its asymmetry. C_Q is the size of eQVzz/h, for ⁶⁹Ga, which has spin 3/2 and Q = +171 mb (Stone, IAEA, INDC(NDS)-0833, 2021). A site's number counts its element's sites in the structure's order. None is given as a value, since a gradient at Ga didn't settle.", "The gradient at Ga1 didn't settle, since its Vzz of about +0.14 changes by 0.05 on a coarser mesh of k-points.", "At Ga2, Vzz = +0.082 along c and η = 0, so ⁶⁹Ga has C_Q = 0.340 MHz and its NQR line at 0.170 MHz. A coarser mesh of k-points changes it by 24%.", "By Löwdin's projections, Ga2's p orbital along the axis of Vzz holds 1.18 electrons, and the two across it 1.19 each on average. These counts move charge from anions to cations, so they compare only between sites with like neighbours, and to about 0.03 electron. In our tests an imbalance of under 0.2 electron followed the gradient poorly.", "Vzz at other sites: Mg1 −0.05, Mg2 −0.28, Mg3 −0.30, Mg4 −0.23, Mg5 −0.25, In −0.12. Vzz at In is unsure, since it changes much with the k-points.", "At another element's site that isn't called unsure, a coarser mesh of k-points may change the gradient by up to a quarter, or by 0.04 × 10²¹ V/m² where it is small."]}, "run_times": {"this_property": ["r²SCAN single point with electric field gradients (16 atoms, 576 k-points): 9 s on 16 vCPUs (AMD EPYC).", "r²SCAN single point with electric field gradients (16 atoms, 256 k-points): 43 s on 4 vCPUs (Intel Xeon).", "r²SCAN single point (16 atoms, 676 k-points): 43 s on 16 vCPUs (Intel Xeon).", "Together these used 17 vCPU-minutes."]}}